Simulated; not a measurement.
{"formula": "Al4C2SeS", "space_group": "I-4", "property": "spin–orbit splittings at the band edges", "method": {"name": "r²SCAN with spin–orbit coupling", "program": "dft", "known_error": "In our tests on 11 semiconductors with no atom heavier than tellurium, r²SCAN's split-off energies were typically 5% under the measured ones (in Carrier and Wei, arXiv:cond-mat/0403409), while its gaps are usually too narrow, and its spin splittings have had only one test against measurement (Sakano et al., arXiv:1205.3005)."}, "notes": ["The bands, and so the gap, were made self-consistent with spin–orbit coupling, with no atom moved.", "The remaining notes are on the crystal's structure and ground state.", "The gap in r²SCAN is typically 20 to 30% too narrow, by our tests."], "structure": {"cell": {"a": 5.099, "c": 9.741}, "sites": [["Al", "8g", 0.1685, 0.2448, 0.1273], ["C", "2a", 0, 0, 0], ["C", "2c", 0, 0.5, 0.25], ["Se", "2b", 0, 0, 0.5], ["S", "2d", 0, 0.5, 0.75]], "relaxed_in": "r²SCAN", "starting_structure": "a calculated one from the Open Quantum Materials Database"}, "values": {"r²SCAN_gap_without_the_coupling_eV": 1.87, "r²SCAN_gap_with_the_coupling_eV": 1.84, "valence_top_at": "Γ", "conduction_bottom_at": "Γ", "valence_split_off_energy_eV": 0.11, "valence_spin_splitting_meV": 0, "valence_spin_splitting_coefficient_α_eV_Å": "under 0.05", "conduction_spin_splitting_meV": 0, "conduction_spin_splitting_coefficient_α_eV_Å": "under 0.05"}, "ground_state": {"method": "r²SCAN", "program": "dft", "energy_above_hull_meV_per_atom": 7, "magnetic_order": "none"}, "notes_on_the_results": {"notes": ["Without the coupling, the valence edge at Γ has three levels within 169 meV. With it, the second pair of levels there lies 50 meV lower than the first, and the third 222 meV lower. That fits one threefold level which the crystal field has split, with a split-off energy of 107 meV, though the levels' orbitals weren't examined.", "Without the coupling, the conduction edge isn't a threefold level that lies clear of the other bands, so it gets no split-off energy.", "Spins at the valence edge: the band's two branches lie within 1 meV of each other. Near Γ they have no splitting that is linear in k, or one with a coefficient under 0.05 eV Å.", "Spins at the conduction edge: the band's two branches lie within 1 meV of each other. Near Γ they have no splitting that is linear in k, or one with a coefficient under 0.05 eV Å."]}, "run_times": {"this_property": ["r²SCAN+SOC single point with band energies (8 atoms, 75 k-points, with a search for the band edges): 17 s on 16 vCPUs (AMD EPYC)."]}}